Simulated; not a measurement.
{"formula": "Rb2LiNbS4", "space_group": "P-1", "property": "surface energy and band edges", "of": {"face": "(0 0 1)", "terminations": ["half a plane of Rb, with Rb at 0.28 Å and S at 0.39 Å beneath it as cut", "half a plane of Rb, with S at 0.54 Å beneath it as cut"]}, "method": {"name": "r²SCAN+rVV10 on a slab", "program": "dft"}, "notes": ["The cut leaves half of one plane on each side, and a face that ends in a whole plane can have very different values.", "The cut breaks 12.6 Rb–S (3.28 to 3.88 Å) and 2.5 Li–S (2.38 to 2.47 Å) bonds per nm², for the two new faces together.", "The slab's two sides differ, so its energy and stress are their means, and any pair of numbers is in the order of the terminations.", "The slab is bare and stoichiometric. A learned potential (PET-OMat) chose its cut.", "The remaining notes are on the crystal's structure and ground state.", "The gap in r²SCAN+rVV10 is typically 20 to 30% too narrow, by our tests."], "caution": "Some of these results are doubtful; see the notes after them.", "structure": {"cell": {"a": 7.022, "b": 11.386, "c": 11.812, "alpha": 71.78, "beta": 87.56, "gamma": 83.17}, "sites": [["Rb", "2i", 0.1748, 0.0967, 0.2535], ["Rb", "2i", 0.2357, 0.6284, 0.7212], ["Rb", "2i", 0.2516, 0.651, 0.3473], ["Rb", "2i", 0.2515, 0.1559, 0.8563], ["Li", "2i", 0.2784, 0.4779, 0.0702], ["Li", "2i", 0.3285, 0.9896, 0.5863], ["Nb", "2i", 0.2761, 0.2745, 0.4864], ["Nb", "2i", 0.2856, 0.7702, 0.9871], ["S", "2i", 0.0308, 0.6628, 0.992], ["S", "2i", 0.0453, 0.1438, 0.5354], ["S", "2i", 0.2313, 0.8984, 0.1008], ["S", "2i", 0.2471, 0.4045, 0.5986], ["S", "2i", 0.2592, 0.379, 0.288], ["S", "2i", 0.3402, 0.8828, 0.7948], ["S", "2i", 0.4409, 0.8527, 0.4672], ["S", "2i", 0.4644, 0.3765, 0.9335]], "relaxed_in": "r²SCAN+rVV10", "starting_structure": "a measured one from the Crystallography Open Database", "slab": {"atoms": 128, "thickness_A": 22.4, "surface_cell": {"a": 11.39, "b": 14.04, "gamma": 96.8}}}, "values": {"mean_surface_energy_J_per_m2": null, "ionisation_energy_eV": null, "electron_affinity_eV": null}, "ground_state": {"method": "r²SCAN+rVV10", "program": "dft", "energy_above_hull_meV_per_atom": 0, "magnetic_order": "none"}, "notes_on_the_results": {"notes": ["As cut, the slab has an electric field inside, from a polar cut or from charge that passes between its sides, and it wasn't relaxed. Another termination of this face needn't have one. Such a field tilts a slab's levels, and makes its energy depend on its thickness. So its figures are unreliable, and none is given as a value."], "on_the_method": {"known_error": "None applies, since it gives no value."}}, "run_times": {"this_property": ["The learned potential PET-OMat, first guess at the structure, which DFT may not use (32 atoms): 18 s on 4 vCPUs (AMD EPYC).", "The learned potential PET-OMat, screening and relaxations of candidate slabs, 3 runs (at most 128 atoms): from 81 s (1 face) to 18 min (19 faces) on 16 vCPUs, summing to 21 min.", "r²SCAN+rVV10 relaxation in a fixed cell, 7 runs (cell with vacuum): from 20 s (32 atoms, 6 k-points, 5 steps) to 1.8 min (64 atoms, 6 k-points, 7 steps) on 16 vCPUs (Intel Xeon), summing to 6.4 min.", "r²SCAN+rVV10 single point, 16 runs: from 12 s (32 atoms, 6 k-points, cell with vacuum) to 8.8 min (128 atoms, 20 k-points, cell with vacuum) on 16 vCPUs (Intel Xeon), summing to 19 min.", "r²SCAN+rVV10 single point with band energies, 5 runs: from 12 s (32 atoms, 12 k-points, bands at 1 k-point) to 1.9 min (64 atoms, 6 k-points, bands at 17 k-points, cell with vacuum) on 16 vCPUs (Intel Xeon), summing to 5.3 min.", "HSE06 single point (32 atoms, 8 k-points): 26 s on 32 vCPUs (Intel Xeon).", "HSE06 single point (32 atoms, 4 k-points, cell with vacuum): 53 s on 16 vCPUs (Intel Xeon).", "Together these used 14 vCPU-hours.", "These runs were for 5 cuts of its faces together."]}}